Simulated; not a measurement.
{"formula": "Sr2GaVO6", "space_group": "Fm-3m", "property": "Bader charges", "method": {"name": "r²SCAN, with Bader's analysis of the density", "program": "our DFT code", "known_error": "In our tests on over 100 crystals, our DFT code's and VASP's mean charges of an element differed by 0.01 e in the median, and by about 0.3 e at most, in perchlorates, where our DFT code's match a calculation with all the electrons."}, "notes": ["A Bader charge is not an oxidation state: in a salt it's usually smaller, and in an alloy it also counts how the atoms share the space.", "Our own script averages the atoms' charges, and gives any maximum of the density on a bond between two like atoms of a non-metal or metalloid to those atoms.", "The remaining notes are on the crystal's structure and ground state.", "The gap in r²SCAN is typically 20 to 30% too narrow, by our tests."], "structure": {"cell": {"a": 7.692}, "sites": [["Sr", "8c", 0.25, 0.25, 0.25], ["Ga", "4a", 0, 0, 0], ["V", "4b", 0.5, 0.5, 0.5], ["O", "24e", 0.2562, 0, 0]], "relaxed_in": "r²SCAN", "starting_structure": "a calculated one from the Open Quantum Materials Database"}, "values": {"mean_charges_e": {"Sr": 1.63, "Ga": 2.03, "V": 2.37, "O": -1.28}, "mean_basin_volumes_Å3": {"Sr": 15.0, "Ga": 6.6, "V": 6.1, "O": 11.8}}, "ground_state": {"method": "r²SCAN", "program": "our DFT code", "energy_above_hull_meV_per_atom": 94, "magnetic_order": "none"}, "run_times": {"this_property": ["Our DFT code, r²SCAN single point with Bader charges (10 atoms, 7×7×7 k-mesh): 8 s on 4 vCPUs (AMD EPYC)."]}}